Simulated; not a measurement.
{"step": "Pt(CH3)2(CO)2* → Pt(CH2)(CH3)(CO)2* + H*", "covered_by": "N(CH3)2*, 6 in the cell, or 3.8 a nm²", "face": "PtSi(011)", "about": "Part of a network of reactions for the thermal atomic layer deposition of PtSi on itself. The slab was cut from the crystal at rev-vdW-DF2's lattice (a = 5.657, b = 3.626, c = 5.967 Å), and is 8.2 Å thick, with its lowest 50% of atoms held and Si outermost. In rev-vdW-DF2 it had the lowest surface energy of 37 endings of 9 low-index faces that aren't polar, each in its smallest cell, at chemical potentials midway between those of the film's equilibria with its two neighbouring solids. In rev-vdW-DF2's tests of this slab with Cl, CO and an adatom, a finer k-mesh than the energies' moved an energy of adsorption by up to 0.02 eV (1.4%), and more held layers by 0.11 eV (9.7%), where the percentages are of those energies' mean size.", "method": "Plane-wave PAW DFT in our DFT code. rev-vdW-DF2 made the structures and vibrations, from starts that learned potentials proposed, and r²SCAN+rVV10, optB88-vdW and RPBE are single points on those structures. optB88-vdW is close kin to rev-vdW-DF2, so their agreement shows little. RPBE has no dispersion, so it binds large fragments too weakly, to the slab and to each other. A star marks what is adsorbed. Energies are electronic, with no zero-point energy unless they say so. PET-MAD ran with D3 dispersion. The slab is Pt48Si48, with its lowest 48 atoms held, in a cell of 1.58 nm² by 27.5 Å, with a dipole correction. Its k-mesh is 2×2 shifted for structures and 2×2 shifted for energies, which are extrapolated from a Gaussian smearing of 0.2 eV. Each energy had a search for lower electronic states. rev-vdW-DF2's also tested for a magnet, and the other methods have spin only where it found one. In a bond or a structure the slab's atoms are marked (s) and the layer's (l), and z is from the slab's highest atom under the layer alone. Atoms count as bonded within 1.22 times the sum of their covalent radii plus 0.1 Å, and hollows of different stacking aren't told apart. Wavenumbers are with the slab held still, so by the reduced mass the stretch of a bond to one of its atoms is too low, by up to about half where that atom is much the lighter. The layer is held still too, so the stretch of a heavy atom's bond to one of its light atoms can be several times too low. The layer's copies are spectators, and whatever the equation names is added to them. Every structure has that same count, which stay whole on the slab but are arranged anew, and its energy is taken against the layer alone, as its own search arranged it, which needn't be the lowest way. What is added can squeeze the spectators into the rest of a small cell, which can cost more than on a wide face at this coverage. Only a metal atom that is added, bare or in a complex, may bond to spectators, and not if one of its ligands is their like. Any other bond to one counts as another species, and so as another step. Whether such a layer would form, or last at a process's temperature, isn't tested here. Each reactant and product is at its lowest found, in a cell of its own with the whole layer. But Pt(CH3)2(CO)2* was sought by landing the free molecule, so a lower form may lie behind a barrier. A path may pass through such a form, and the values still count from the given one.", "the_layer_alone_in_rev-vdW-DF2": {"copies_by_their_bonds": {"N to 1 Si": 6}}, "search": "The learned potential PET-MAD began 18 scans and 40 guesses with the bonds half made, tried tops in 112 further arrangements of the spectators, and refined the lowest. DFT tried 3 of its lowest paths, and a lower one may exist. Moves between sites, of the spectators too, are taken to be faster than the step.", "known_errors": ["Against 15 barriers of small molecules on Ru, Rh, Ir and NiAl, derived from measurements (three are those of functionals that match molecular beams, one of them RPBE), the mean absolute error was 0.41 eV (46% of the mean size) in rev-vdW-DF2, 0.50 (55%) in r²SCAN+rVV10, 0.35 (39%) in optB88-vdW and 0.16 (18%) in RPBE. On average rev-vdW-DF2 put the 7 from the gas 0.56 eV (77%) too low, the 5 splittings on the surface 0.29 eV (31%) too low and the 3 recombinations 0.28 eV (22%) too high. In rev-vdW-DF2, 29 differences between them of over 0.2 eV (0.87 on average) were 58% off, and 86% had the right sign. So rev-vdW-DF2 missed our pass mark (0.2 eV and 25%, with differences under 50% off and 85% right in sign). RPBE met it. Trends between faces are barely tested. No measured case had a halogen, a precursor or a large ligand, or was on Mo or a silicide.", "In all 26 whole reactions that were checked against tabulated enthalpies (of metal halides, carbonyls and RuO₄), all four methods put the way from the gaseous precursor to the film too far uphill, by a mean 1.6 to 1.9 eV a molecule (47% to 57% of the mean size). Their spread doesn't show this error, and how it's shared among the steps is unknown.", "That check is of clean faces. Among spectators only two values were checked, water's binding among O on Ru and CO's barrier to burning among O on Rh (with 0.44 of a layer, against the measured 0.5), and the mean absolute error was 0.18 eV (20% of the mean size) in rev-vdW-DF2, 0.33 (37%) in r²SCAN+rVV10, 0.18 (21%) in optB88-vdW and 0.27 (30%) in RPBE. These are too few for a pass.", "A lower arrangement may exist. A fragment that is no step's reactant has seldom had such a start.", "Of 161 random states and tops on covered faces, a search twice as long from another seed found one lower by over 0.1 eV for 29 (18%), by 1.12 eV at most, and only a higher one for 25. It found one for 1 of the 2 that had none.", "In 14 random cases with no spin in the narrower cells, VASP's r²SCAN+rVV10 gave the saddles' heights over their two ends within 0.008 eV of this program's on average (1.0% of their mean size), and 0.04 eV at worst."], "outcome": "The top is a saddle that was converged on DFT's forces, with a negative curvature along its mode. DFT relaxations from its two sides gave the structures before and after it. Those could stop at 0.05 eV/Å, so either may be a shelf and no true minimum.", "top_above_the_reactants_eV": {"covered": {"rev-vdW-DF2": 1.32, "r²SCAN+rVV10": 1.37, "optB88-vdW": 1.38, "RPBE": 1.16, "range": "0.22 eV, 17% of their mean size (0.06 eV without RPBE)"}, "clean": {"rev-vdW-DF2": 0.66, "r²SCAN+rVV10": 0.6, "optB88-vdW": 0.75, "RPBE": 0.82}}, "top_above_the_free_molecule_eV": {"covered": {"rev-vdW-DF2": 0.59, "r²SCAN+rVV10": 0.17, "optB88-vdW": 0.5, "RPBE": 2.62, "range": "2.45 eV, 253% of their mean size (0.42 eV without RPBE)", "signs": "agree"}, "clean": {"rev-vdW-DF2": -0.69, "r²SCAN+rVV10": -1.03, "optB88-vdW": -0.68, "RPBE": 0.62}}, "rise_of_the_top_from_the_clean_face_eV": {"rev-vdW-DF2": 1.27, "r²SCAN+rVV10": 1.2, "optB88-vdW": 1.18, "RPBE": 2.0, "range": "0.82 eV, 58% of their mean size (0.09 eV without RPBE)", "signs": "agree"}, "rates": {"about": "By transition-state theory, at kT/h over the highest in free energy of the top and the two sides, with no tunnelling, diffusion or count of equivalent paths. Where two fragments meet, a constant is per site, and is to be multiplied by both coverages. The adsorbate's atoms vibrate harmonically on a rigid slab, with imaginary modes and those under 50 cm⁻¹ raised to that, which understates the entropy of what is loosely bound. They leave out the layer's own vibrations and the entropy of its arrangements. The products apart have no energy here, so no rise to them is counted.", "°C": [200, 300, 400], "forward": {"rev-vdW-DF2_zero_point_change_to_the_top_eV": -0.19, "rev-vdW-DF2_prefactor_over_the_top_at_300_°C_per_s": "8.3e+12", "log10_rate_constant_per_s": {"rev-vdW-DF2": [0.8, 3.0, 4.5], "r²SCAN+rVV10": [0.3, 2.6, 4.2], "optB88-vdW": [0.2, 2.5, 4.1], "RPBE": [2.6, 4.4, 5.7], "range": [2.4, 1.9, 1.6], "range_without_RPBE": [0.6, 0.5, 0.4]}}, "from_the_gas": {"about": "Of an ideal gas that is trapped at every collision, and then either leaves or takes this step, on 15 sites a nm². It assumes a free way to where the path begins, which may be a ready hole in the layer, so the real chance may be orders of magnitude lower.", "collisions_per_site_and_s_at_10_Pa": [4800.0, 4400.0, 4000.0], "log10_chance_per_collision_if_the_way_in_is_free": {"rev-vdW-DF2": [-11.5, -10.5, -9.8], "r²SCAN+rVV10": [-7.0, -6.9, -6.7], "optB88-vdW": [-10.6, -9.8, -9.2], "RPBE": [-33.1, -28.4, -25.0], "range": [26.1, 21.5, 18.3], "range_without_RPBE": [4.5, 3.6, 3.1]}}}, "in_rev-vdW-DF2": {"apart": {"Pt(CH3)2(CO)2*": "Pt to 1 Pt and 1 Si; C to 1 Si"}, "along_the_path": {"before": {"eV_against_the_top_on_the_structures_mesh": -0.99, "parting_C2–H5_Å": 1.1, "bonded": "C to 1 Si (×2)"}, "top": {"eV_against_the_top_on_the_structures_mesh": 0.0, "parting_C2–H5_Å": 1.49, "bonded": "C to 1 Si (×2); H to 1 Pt and 1 Si"}, "after": {"eV_against_the_top_on_the_structures_mesh": -1.07, "parting_C2–H5_Å": 3.07, "bonded": "C to 1 Si (×2); H to 1 Pt"}}, "at_the_top": {"bonds_to_the_slab_Å": {"C2–Si(s)": [1.94], "H5–Si(s)": [1.79], "H5–Pt(s)": [1.93], "C10–Si(s)": [2.01]}, "own_bonds_Å": {"Pt1–C2": 2.13, "Pt1–C6": 2.14, "Pt1–C10": 2.13, "C10–O11": 1.2, "Pt1–C12": 1.86, "C12–O13": 1.16}, "bader_charge_e": -1.34, "bader_charges_e": {"Pt1": 0.4, "C2": -0.85, "C6": -0.16, "C10": 0.38, "O11": -1.1, "C12": 1.0, "O13": -1.12}, "work_function_eV": {"the_layer_alone": 3.67, "with_it": 4.16}, "wavenumbers_cm-1": "1184i 46 55 63 74 86 108 116 150 194 231 282 305 404 443 451 469 485 512 528 530 600 681 736 798 880 1042 1167 1275 1318 1415 1422 1650 1998 2913 2932 3010 3029 3046", "to_the_nearest_spectators_Å": ["H4–H(l) 2.13", "H8–H(l) 2.29", "O11–H(l) 2.35"], "structure_Å": "Pt1 0.00 0.00 2.71; C2 1.50 1.23 1.83; H3 1.54 2.25 2.24; H4 2.30 0.61 2.27; H5 2.58 1.27 0.80; C6 -0.37 1.78 3.84; H7 -1.28 1.71 4.45; H8 -0.45 2.64 3.16; H9 0.49 1.93 4.52; C10 0.61 -1.83 1.80; O11 1.30 -2.64 2.37; C12 -1.18 -0.90 3.83; O13 -1.84 -1.34 4.68; Si(s) 0.99 1.25 -0.04; Pt(s) 3.30 1.54 -0.97; Si(s) -0.13 -2.05 -0.05; H(l) 3.55 -0.89 1.42; H(l) -2.36 3.04 1.97; H(l) 3.07 -4.16 2.13"}}, "notes": ["In RPBE the reactant lies above the free molecule at this structure, so barriers and rates from that state mean little there."], "doubts": ["Some of these results are doubtful; see the notes after them."], "notes_on_the_results": {"doubts": ["On PET-MAD 23 of 112 starts of Pt(CH3)2(CO)2* on the clean face broke up, so it may split as it lands. Its state is only the lowest that stayed whole."]}, "run_times": ["a search for a fragment's layers with the learned potential PET-MAD (204 atoms): 10,237 s on 16 vCPUs (AMD EPYC).", "anneals by molecular dynamics, and relaxations with a learned potential, and not DFT (150 atoms): 107 s on one shared H100.", "relaxations with a learned potential, and not DFT (150 atoms): 2 s on one shared H100.", "rev-vdW-DF2 relaxation of a slab in our DFT code, 4 runs (150 atoms): 152 to 258 s each on 16 vCPUs (AMD EPYC).", "rev-vdW-DF2 single point on a slab in our DFT code, with a search for lower electronic states, 4 runs (150 to 163 atoms): 87 to 1,161 s each on 16 vCPUs (AMD EPYC, Intel Xeon).", "a search for a fragment's poses with the learned potential PET-MAD (109 atoms): 2,418 s on 16 vCPUs (Intel Xeon).", "a search for a step's saddles with the learned potential PET-MAD, 2 runs (109 to 163 atoms): 921 to 2,812 s each on 16 vCPUs (AMD EPYC, Intel Xeon).", "a search for a fragment's poses among spectators with the learned potential PET-MAD (163 atoms): 1,930 s on 16 vCPUs (AMD EPYC).", "rev-vdW-DF2 search for a saddle and its ends in our DFT code, with the learned potential PET-MAD choosing the steps (163 atoms): 1,908 s on 16 vCPUs (AMD EPYC).", "r²SCAN+rVV10 single point on a slab in our DFT code, with a search for lower electronic states, 2 runs (150 to 163 atoms): 227 to 761 s each on 16 vCPUs (AMD EPYC, Intel Xeon).", "optB88-vdW single point on a slab in our DFT code, with a search for lower electronic states, 2 runs (150 to 163 atoms): 71 to 169 s each on 16 vCPUs (Intel Xeon).", "RPBE single point on a slab in our DFT code, with a search for lower electronic states, 2 runs (150 to 163 atoms): 72 to 121 s each on 16 vCPUs (AMD EPYC, Intel Xeon).", "rev-vdW-DF2 force constants of an adsorbate by finite differences in our DFT code, 3 runs (163 atoms): 877 to 2,433 s each on 16 vCPUs (Intel Xeon)."]}